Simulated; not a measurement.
{"formula": "ScPdAs", "space_group": "P6_3mc", "property": "optical response and colour of a metal", "method": {"name": "r²SCAN", "program": "dft", "known_error": "In our tests on 21 metals, its reflectance near 633 nm missed the measured one by 4 percentage points in the median, but by 19 to 28 in copper, TiN and AuAl₂, and in an earlier test by 38 in VN."}, "notes": ["The spectrum is that of independent particles, without local fields or spin–orbit coupling. The free electrons' damping isn't calculated, but taken as 0.1 eV. The transitions between bands are smeared by 0.1 eV, and their lifetimes, which would smooth peaks and dips, are left out.", "A reflectance is a flat surface's at normal incidence, and the colour is that of its mirror reflection in daylight. They and ε are means over polarisations. The film is free-standing and has that mean ε, and the sunlight is AM1.5G. The sphere is far smaller than the wavelength, and a value for a range is a mean over photon energy."], "caution": "Some of these results are doubtful; see the notes after them.", "values": {"unscreened_plasma_energy_of_free_electrons_eV": null, "polarisation_of_plasmon_and_onset": "none, as they are those of the mean ε", "lowest_plasmon_eV": null, "interband_onset_eV": null, "reflectance_percent": {"450 nm": 49, "550 nm": 46, "633 nm": 46, "650 nm": 45}, "permittivity_at_633_nm": {"ε1": 15, "ε2": 16}, "interband_ε2": {"0.5 eV": 24, "0.75 eV": 14, "1 eV": 14, "1.25 eV": 13, "1.5 eV": 13, "2 eV": 17, "3 eV": 17, "5 eV": 9.2}, "colour_CIELAB": {"L*": 74, "a*": 0, "b*": -2, "C*": 2}, "sunlight_absorbed_by_an_opaque_piece_percent": 54, "daylight_through_a_10_nm_film_percent": 23, "width_of_hyperbolic_range_eV": 0.0, "absorption_of_a_small_sphere_in_water_um2_per_um3": {"400 to 700 nm": 9.4, "700 to 1350 nm": 3.3}, "mean_interband_ε2_from_800_to_2500_nm": 14}, "structure": {"cell": {"a": 4.222, "c": 6.891}, "sites": [["Sc", "2a", 0, 0, 0], ["Pd", "2b", "1/3", "2/3", 0.1886], ["As", "2b", "1/3", "2/3", 0.8007]], "relaxed_in": "r²SCAN", "starting_structure": "a calculated one, made by putting other elements into a structure from the Materials Project or the Crystallography Open Database and relaxing it with the learned potential PET-OMat"}, "ground_state": {"method": "r²SCAN", "program": "dft", "energy_above_hull_meV_per_atom": 77, "magnetic_order": "none"}, "notes_on_the_results": {"notes": ["In this method it is a semimetal, whose few free carriers depend on how the Fermi level is smeared. Their plasma energy comes out about 0.4 eV, which is too rough to count as a value, and the plasmon gets none either.", "Up to 8 eV, the mean ε₂ of the transitions between bands has local peaks of 26 at 0.4 eV, 19 at 2.4 eV and 9.5 at 6.2 eV. It is already over 1 at 0.3 eV, the lowest energy that is looked at, so no onset is given.", "At 633 nm, depending on the polarisation, it reflects 44% across c and 48% along c, a contrast of 4 points.", "Between 0.5 and 5 eV, a small sphere of it in water absorbs with its most prominent peak at 4.38 eV, where its cross-section for each volume is 42 μm² per μm³ and ε is 0.04 + 5.8i for the polarisation that absorbs most. By 5 eV that cross-section has risen further, to 53. The sphere's plasmon needs ε₁ near −3.5 and a small ε₂.", "From 2.77 eV to 3.37 eV, ε₁ is negative for one polarisation and positive for another, and that is the widest of several such stretches. But to count as hyperbolic it has to be larger in size than ε₂ in both, and no such range is 0.05 eV wide. Within that stretch it comes nearest at 2.96 eV, where ε is 8.7 + 19i across c and −4.7 + 15i along c.", "The remaining notes are on the crystal's structure and ground state.", "The crystal lies 77 meV per atom above another structure of this formula, one from OQMD in space group Pnma.", "The ground state's bands, in r²SCAN, touch or overlap only slightly, and that functional can close a real gap."]}, "run_times": {"this_property": ["r²SCAN single point with independent-particle optics (6 atoms, 700 k-points, 96 bands, k·p interpolation between the k-points): 1.8 min on 4 vCPUs (Intel Xeon)."]}}